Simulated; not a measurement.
{"formula": "LaSnOSe2", "space_group": "P4/nmm", "property": "optical response and colour of a metal", "method": {"name": "r²SCAN+rVV10", "program": "dft", "known_error": "In our tests on 21 metals, its reflectance near 633 nm missed the measured one by 4 percentage points in the median, but by 19 to 28 in copper, TiN and AuAl₂, and in an earlier test by 38 in VN."}, "notes": ["The spectrum is that of independent particles, without local fields or spin–orbit coupling. The free electrons' damping isn't calculated, but taken as 0.1 eV. The transitions between bands are smeared by 0.1 eV, and their lifetimes, which would smooth peaks and dips, are left out.", "A reflectance is a flat surface's at normal incidence, and the colour is that of its mirror reflection in daylight. They and ε are means over polarisations. The film is free-standing and has that mean ε, and the sunlight is AM1.5G. The sphere is far smaller than the wavelength, and a value for a range is a mean over photon energy. The dip is the lowest clear local minimum from 390 to 750 nm, and its place is only rough.", "Local fields would change ε most for light polarised perpendicular to its layers. r²SCAN+rVV10 misplaces the f levels of La, so the transitions from or to them are unreliable.", "The lowest plasmon is taken as the first energy at which ε₁ rises through zero with an ε₂ under 2, or under 5 if that zero is sharp. The strongest peak of energy loss can lie far higher. Over 8 eV ε₁ often grazes zero, so the plasmon can be many eV wide, and another zero could have counted. Its energy hasn't been tested against measurement."], "values": {"unscreened_plasma_energy_of_free_electrons_eV": 3.57, "least_unscreened_plasma_energy_over_polarisations_eV": 0.22, "polarisation_of_plasmon_and_onset": "across c", "lowest_plasmon_eV": 15.14, "interband_onset_eV": 0.81, "reflectance_percent": {"450 nm": 31, "550 nm": 25, "633 nm": 21, "650 nm": 21}, "permittivity_at_633_nm": {"ε1": 4.6, "ε2": 3.4}, "dip_in_reflectance": {"wavelength_nm": 640, "reflectance_percent": 21}, "interband_ε2": {"0.5 eV": 0.21, "0.75 eV": 0.84, "1 eV": 1.8, "1.25 eV": 4.2, "1.5 eV": 6.4, "2 eV": 3.2, "3 eV": 6.4, "5 eV": 8.4}, "colour_CIELAB": {"L*": 56, "a*": 0, "b*": -9, "C*": 9}, "sunlight_absorbed_by_an_opaque_piece_percent": 65, "daylight_through_a_10_nm_film_percent": 62, "width_of_hyperbolic_range_eV": 0.78, "absorption_of_a_small_sphere_in_water_um2_per_um3": {"400 to 700 nm": 12, "700 to 1350 nm": 13}, "mean_interband_ε2_from_800_to_2500_nm": 2.7}, "structure": {"origin_choice": 2, "cell": {"a": 4.018, "c": 14.625}, "sites": [["La", "2c", 0.25, 0.25, 0.0859], ["Sn", "2c", 0.25, 0.25, 0.6323], ["O", "2a", 0.75, 0.25, 0], ["Se", "2c", 0.25, 0.25, 0.4012], ["Se", "2c", 0.25, 0.25, 0.8058]], "relaxed_in": "r²SCAN+rVV10", "starting_structure": "a calculated one from the Alexandria database"}, "ground_state": {"method": "r²SCAN+rVV10", "program": "dft", "energy_above_hull_meV_per_atom": 36, "magnetic_order": "none"}, "notes_on_the_results": {"notes": ["The free electrons' plasma energy is 3.57 eV (4.4 across c and 0.2 along c). The plasmon is given for light polarised across c, where the crystal conducts best. That polarisation's ε₁ first rises through zero at 1.22 eV, but with an ε₂ of 4.7 that is too damped to count as a plasmon. With such a loss a zero counts only if its width is under a fifth of its energy, and this one's width is 0.49 eV. The lowest zero that is sharp, or has little loss, is the plasmon at 15.14 eV.", "Up to 8 eV, the mean ε₂ of the transitions between bands has local peaks of 6.5 at 1.5 eV, 7.1 at 2.9 eV and 8.7 at 5.1 eV. For light polarised across c, the ε₂ of the transitions between bands first reaches 1 at 0.81 eV. A clear window, in which it stays under 1 just above the plasmon, is looked for only where the plasmon lies under 5 eV.", "At 633 nm, depending on the polarisation, it reflects 19% across c and 23% along c, a contrast of 3 points by the unrounded values.", "Between 0.5 and 5 eV, a small sphere of it in water absorbs with its most prominent peak at 1.08 eV, where its cross-section for each volume is 22 μm² per μm³ and ε is −3.8 + 3.6i for the polarisation that absorbs most. By 5 eV that cross-section has risen further, to 38. The sphere's plasmon needs ε₁ near −3.5 and a small ε₂.", "From 0.3 eV, the lowest energy that is looked at, to 1.08 eV the crystal is hyperbolic: ε₁ is negative for one polarisation and positive for another, and in both larger in size than ε₂. The loss matters least at 0.64 eV, where ε is −35 + 7.6i across c and 11 + 0.47i along c. Its upper end is set by the negative ε₁, and just beyond it ε is −3.5 + 3.6i across c."]}, "run_times": {"this_property": ["r²SCAN+rVV10 single point with independent-particle optics (10 atoms, 256 k-points, 128-point k-mesh for the optics, 155 bands, k·p interpolation between the k-points): 83 s on 4 vCPUs (AMD EPYC)."]}}